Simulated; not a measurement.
{"formula": "GdZr2F11", "space_group": "Ibam", "property": "electric field gradients and quadrupole couplings", "method": {"name": "r²SCAN", "program": "dft", "known_error": "In our tests on 74 crystals, none a known magnet or with a U, 83 quadrupole couplings lay typically 10% from the measured ones, but small ones can be far off, and in four salts with nearly degenerate d orbitals Fe's Mössbauer splittings were mostly 1.6 to 3 times too large."}, "notes": ["The gradients are for atoms at rest. Vzz is the tensor's principal value of largest size. A coupling is the size of eQVzz/h, for the isotope's tabulated quadrupole moment Q (Stone, IAEA, INDC(NDS)-0833, 2021). A site's number counts its element's sites in the structure's order.", "Spin–orbit coupling is left out, which can move the gradients at and beside Gd. In our tests it moved some heavy elements' by next to nothing, and Bi's in Bi₂Se₃ by over half.", "The gradient at Gd is less sure than the known error says: in our tests on three metals, Gd's was 0.4 to 1.6 times the measured one.", "The gradients are those of the magnetic state, whose order, uneven filling of the orbitals or slight distortion can give a site a gradient or an asymmetry that the structure's symmetry forbids. Where it makes a site's atoms differ, the largest is given. An NQR line leaves out the hyperfine field of that order, which would split it.", "The remaining notes are on the crystal's structure and ground state.", "The gap of a halide in r²SCAN is typically 25 to 35% too narrow, by our tests.", "r²SCAN can choose the wrong magnetic order, or give one to a crystal that really has none."], "caution": "The crystal's structure or ground state is in some doubt; see the notes after the results.", "structure": {"cell": {"a": 7.766, "b": 9.983, "c": 10.731}, "sites": [["Gd", "4a", 0, 0, 0.25], ["Zr", "8j", 0.1355, 0.3188, 0], ["F", "4d", 0.5, 0, 0], ["F", "8j", 0.129, 0.7181, 0], ["F", "16k", 0.1018, 0.1822, 0.1389], ["F", "16k", 0.2311, 0.0757, 0.3685]], "relaxed_in": "r²SCAN", "starting_structure": "a guess, made by putting other elements into another crystal's structure, and relaxing or resizing it with learned potentials"}, "values": {"sites": {"Gd": {"Vzz_1e21_V_per_m2": 11.8, "asymmetry": 0.24, "Vzz_axis": "along c", "isotope": "155Gd", "quadrupole_coupling_size_MHz": 363, "highest_NQR_line_MHz": 183}, "Zr": {"Vzz_1e21_V_per_m2": -6.41, "asymmetry": 0.18, "isotope": "91Zr", "quadrupole_coupling_size_MHz": 27.3, "highest_NQR_line_MHz": 8.13}, "F1": {"Vzz_1e21_V_per_m2": 10.0, "asymmetry": 0.58}, "F2": {"Vzz_1e21_V_per_m2": 9.86, "asymmetry": 0.13}, "F3": {"Vzz_1e21_V_per_m2": 7.13, "asymmetry": 0.5}, "F4": {"Vzz_1e21_V_per_m2": 6.84, "asymmetry": 0.38}}}, "ground_state": {"method": "r²SCAN", "program": "dft", "energy_above_hull_meV_per_atom": 9, "magnetic_order": "ferromagnetic", "kind_of_order_is_decided_in_this_method": false}, "notes_on_the_results": {"notes": ["The remaining notes are on the crystal's structure and ground state.", "The magnetic order is undecided, since the lowest states are too close to rank with confidence."]}, "run_times": {"this_property": ["r²SCAN single point with electric field gradients (28 atoms, 96 k-points, spin-polarised): 57 s on 16 vCPUs (Intel Xeon)."]}}